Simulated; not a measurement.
{"property": "capture of carriers at a defect's level", "host": "4H-SiC", "formula": "SiC", "space_group": "P6_3mc", "defect": "N on a site of C next to a vacancy of Si", "symbol": "N_C–v_Si", "level": "(-1/-2)", "lies_on": "the hexagonal site of C and the quasi-cubic site of Si", "series": ["Capture at the levels of N_C–v_Si in 4H-SiC", "Capture at the (-1/-2) level of N_C in 4H-SiC, alone and with a neighbouring defect", "Capture at the (-1/-2) level of v_Si in 4H-SiC, alone and with a neighbouring defect"], "method": "Every value is calculated by DFT, and not measured, in our plane-wave PAW DFT code. Each is under its method's name: the screened hybrid HSE06; DD-r²SCAN, which is r²SCAN with a share of 1/ε∞ = 0.151 of unscreened exact exchange; the middle-range hybrid HISS; or plain r²SCAN, whose gap is too narrow. The cell has 160 sites, on r²SCAN's lattice, with a shifted 2×2×2 k-mesh and smooth cutoffs centred on 480 eV (HSE06 and HISS) and 510 eV (DD-r²SCAN and r²SCAN). Each charge's start came from a search of many sites, shapes and spins in r²SCAN and HSE06, on an earlier build. HSE06 relaxed those starts. To find two states that a downhill path joins, one charge's structure is then given the other charge and relaxed. Each method relaxed both states at those spins, and followed each along the line through the minima, with closed shells kept unpolarised. Lower electronic states were searched for at both minima's structures, and not at the other points. The points take a looser SCF tolerance than the default, which moved a test's energy by under 0.2 meV. Where the carrier leaves its orbital on the defect, the difference of the two curves is extended as a straight line. Levels have Kumagai and Oba's correction (Phys. Rev. B 89, 195205), and count from that method's own band edges. The ions beyond the cell are added, as a second vibration that a point charge displaces, to the relaxation energies, Huang–Rhys factors, light, barriers and cross-sections. Cross-sections follow Alkauskas, Yan and Van de Walle (Phys. Rev. B 90, 075202), on each method's anharmonic curves. All take HSE06's electron–phonon coupling with the bands within 26 meV of the edge, uncorrected for the cell's charge, and a point charge's Sommerfeld factor at HSE06's harmonic mean mass. That analysis is by our own code. There is no spin–orbit coupling, dispersion term, vibrational entropy or narrowing of the gap by vibrations.", "lab_check": {"result": "This kind missed most of the marks that were set before it was compared with measurements. Only its levels passed. The figures are HSE06's, mostly for Si, Ge and GaN, and no gate oxide or silicon nitride was checked.", "levels": "Passed in HSE06 and DD-r²SCAN, and missed in the other two. 55 of 57 were found, and missed by 0.13 eV on average (10% of the gap), and by up to 0.67. DD-r²SCAN's missed by 0.13, HISS's by 0.18 and r²SCAN's by 0.28. Differences within a host missed by 0.14 eV, which is 90% of their mean size, though those over 0.2 eV had the right sign in 93% of pairs. The only three in oxides (Ga₂O₃ and ZnO) were all about 0.4 eV too shallow (34 to 71% of their depth). HSE06's gaps of GaN and AlN are 8% too narrow, and the other hybrids' 5 to 16% too wide. Oxides' gaps may be further off.", "relaxation_energies": "Missed. 20 were too large by 0.17 eV on average (53% of the measured mean), as an offset and not a factor, and the other hybrids' were larger still. In GaN about 0.07 eV of that comes from how the measured ones are defined. Changes within a host were good to 28%, and those over 0.1 eV had the right sign in 96% of pairs. Ten phonon energies were 37% too low, largely as they leave out the ions beyond the cell.", "light": "Missed. All 16 energies were too low, by 0.45 eV on average (17%; DD-r²SCAN's missed by 12% and HISS's by 11%) and by up to 1.3 in ZnO, though changes over 0.2 eV within a host all had the right sign. Ten widths in GaN were within 11% on average, but their order was unreliable.", "cross_sections": "Missed badly. 30 of 44 got a value. The 16 that release under three times their relaxation energy were off by a median factor of 10, and by up to 10⁵. The other 14 were off by a median factor of about 6,000, and by up to 10¹⁰ or more, nearly all too low, as were all 7 at attractive centres.", "barriers": "Missed. The cross-sections' own had a value for only 11, which missed by 0.02 eV on average, or as much as their size. Of the 16 classical barriers on the curves, 8 were under 0.1 eV, and the rest were 0.12 to 2.3 eV. So a high barrier or a small cross-section here doesn't show that the real capture is slow."}, "known_error": "A random sample, of 69 levels of 25 defects, was repeated in HSE06 in a cell about twice as large, at one k-point. In gaps over 2 eV the levels moved by 0.3% of the gap on average, the relaxation energies by 1.5% of their mean and the barriers by 5% of theirs. In narrower gaps those were 1.3%, 7% and 27%, the last mostly in a few cases. Cross-sections typically moved under twofold, but at worst by over 10⁵ (in Ge). By the later, fuller set of those repeats, about one in nine distances between the minima, and one in seven Huang–Rhys factors, moved by 10% or more. Searching 26 crossings in all coordinates changed their barriers by about 20% of their mean, and lowered 5 by over 0.1 eV. In a small cell, VASP's HSE06 repeated 172 sums of the two relaxation energies to 0.3% of their mean in the wider gaps, and to 0.5% in the narrower. In one more it ended in another electronic state, and was 55% higher. A barrier that rests on an extended curve is rough. Searching 61 defects again, with three times the random moves, found a lower state at 7 of their 183 stable charges (4%).", "definitions": "Q is the mass-weighted distance along the straight line from the higher charge's minimum (x = 0) to the lower's (x = 1). A charge's relaxation energy is its energy at the other's structure above its own minimum. Its phonon energy is from the cell's curvature along Q about that minimum, and its Huang–Rhys factor counts the phonons in its relaxation. A barrier on the curves is the least classical energy at which the two states meet, with the carrier at its band's edge. Tunnelling or a crossing off the line can make a real activation energy far lower, and a repulsive centre's field adds to it. Marcus's is (released − λ)²/4λ, for the mean relaxation energy λ, where the two are within twofold. A capture is inverted if it releases more than the final charge's relaxation energy. Light's energies are vertical ones, between the level and that band's edge. They're given where they lie in the gap and both charges keep the carrier on the defect, and don't show that it glows. A width is at half height, for a Gaussian. It takes one vibration along the line for all those in the cell, and so is narrower than they would give wherever soft and stiff ones both take part. A cross-section is for direct capture by many phonons alone, into one final structure, and is the coefficient over √(3kT/m), with the density-of-states mass. It leaves out capture through excited or hydrogen-like states, other vibrations, Auger capture and light, so a real one can be far larger. The carrier is taken to be in its band, though many oxides trap holes by themselves. A host's atom between the sites, with an empty site beside it, has sometimes just swung aside by about 1 Å, with its bonds whole. A small v is a vacancy.", "notes_with_values_in_HSE06_unless_they_name_another_method": ["Some of these results are doubtful; see the notes after them."], "band_gap_eV": {"HSE06": 3.14, "DD-r²SCAN": 3.5, "HISS": 3.68, "r²SCAN": 2.61}, "level_above_valence_band_eV": {"HSE06": 2.3, "DD-r²SCAN": 2.47, "HISS": 2.64, "r²SCAN": 1.95}, "distance_between_the_minima_u½Å": {"HSE06": 0.7, "DD-r²SCAN": 0.71, "HISS": 0.78, "r²SCAN": 0.64}, "longest_move_of_an_atom_Å": {"HSE06": 0.05, "DD-r²SCAN": 0.06, "HISS": 0.07, "r²SCAN": 0.05}, "part_of_each_relaxation_energy_from_ions_beyond_the_cell_eV": 0.09, "states": [{"charge": -1, "net_spin_μB": 2, "structure_in_HSE06": "One N lies 0.30 Å from a 4-fold site of C, with 3 Si at 1.76 to 1.77 Å. A 4-fold site of Si is empty, 2.18 Å from the N.", "relaxation_energy_eV": {"HSE06": 0.33, "DD-r²SCAN": 0.35, "HISS": 0.4, "r²SCAN": 0.29}, "phonon_energy_meV": {"HSE06": 62, "DD-r²SCAN": 64, "HISS": 67, "r²SCAN": 63}, "Huang_Rhys_factor": {"HSE06": 4.6, "DD-r²SCAN": 4.7, "HISS": 5.4, "r²SCAN": 3.9}}, {"charge": -2, "net_spin_μB": 1, "structure_in_HSE06": "One N lies 0.30 Å from a 4-fold site of C, with 3 Si at 1.76 to 1.77 Å. A 4-fold site of Si is empty, 2.18 Å from the N.", "relaxation_energy_eV": {"HSE06": 0.32, "DD-r²SCAN": 0.35, "HISS": 0.43, "r²SCAN": 0.27}, "phonon_energy_meV": {"HSE06": 67, "DD-r²SCAN": 68, "HISS": 70, "r²SCAN": 65}, "Huang_Rhys_factor": {"HSE06": 4.2, "DD-r²SCAN": 4.5, "HISS": 5.5, "r²SCAN": 3.5}}], "electron_capture": {"reaction": "N_C–v_Si(-1) + e⁻ → N_C–v_Si(-2)", "centre": "repulsive", "energy_released_eV": {"HSE06": 0.84, "DD-r²SCAN": 1.03, "HISS": 1.04, "r²SCAN": 0.66}, "barrier_rests_on_an_extended_curve_in": "HSE06, DD-r²SCAN, HISS and r²SCAN", "barrier_on_the_curves_eV": {"HSE06": "0.2 to 0.3, by where the extension begins"}, "Marcus's_barrier_eV": {"HSE06": 0.2, "DD-r²SCAN": 0.34, "HISS": 0.23, "r²SCAN": 0.13}, "emitted_light_eV": {"HSE06": 0.51, "DD-r²SCAN": 0.69, "HISS": 0.61, "r²SCAN": 0.39}, "its_width_at_0_K_eV": {"DD-r²SCAN": 0.36, "HISS": 0.42}, "absorbed_light_that_frees_the_carrier_eV": {"HSE06": 1.16, "DD-r²SCAN": 1.38, "HISS": 1.44, "r²SCAN": 0.94}, "direct_multiphonon_cross_section_at_300_K_cm²": {"DD-r²SCAN": 3.3e-21, "HISS": 2.1e-20, "r²SCAN": 5.5e-20}, "its_range_among_the_hybrids_in_decades": 0.8, "in_HSE06": {"coupling_eV_per_u½Å": 0.0062, "coupling_taken_at": "N_C–v_Si(-2)", "Sommerfeld_factor_at_300_K": 0.014}}, "hole_capture": {"reaction": "N_C–v_Si(-2) + h⁺ → N_C–v_Si(-1)", "centre": "attractive", "energy_released_eV": {"HSE06": 2.3, "DD-r²SCAN": 2.47, "HISS": 2.64, "r²SCAN": 1.95}, "barrier_rests_on_an_extended_curve_in": "DD-r²SCAN and HISS", "barrier_on_the_curves_eV": {"HSE06": "over 2.5", "DD-r²SCAN": "over 2.5", "HISS": "over 2.5", "r²SCAN": "over 2.5"}, "Marcus's_barrier_eV": {"HSE06": "over 2.5", "DD-r²SCAN": "over 2.5", "HISS": "over 2.5", "r²SCAN": "over 2.5"}, "emitted_light_eV": {"HSE06": 1.98, "DD-r²SCAN": 2.12, "HISS": 2.24, "r²SCAN": 1.66}, "its_width_at_0_K_eV": {"HSE06": 0.38, "DD-r²SCAN": 0.38, "HISS": 0.4, "r²SCAN": 0.36}, "absorbed_light_that_frees_the_carrier_eV": {"HSE06": 2.63, "DD-r²SCAN": 2.82, "HISS": 3.07, "r²SCAN": 2.22}, "doubts_on_the_cross_section": "In HSE06 the capture releases over three times its relaxation energy, where one vibration gives far too little, and other routes usually take over. An attractive centre often captures much faster through its hydrogen-like states.", "direct_multiphonon_cross_section_at_300_K_cm²": {"HSE06": "under 1e-24", "DD-r²SCAN": "under 1e-24", "HISS": "under 1e-24", "r²SCAN": 7.2e-24}, "in_HSE06": {"coupling_eV_per_u½Å": 0.034, "coupling_taken_at": "N_C–v_Si(-2)", "Sommerfeld_factor_at_300_K": 27.0}}, "agreement_between_methods": {"the_level_lies": {"in the gap's upper half": "HSE06, DD-r²SCAN, HISS and r²SCAN"}, "the_lower_barrier_on_the_curves_is": {"the electron's": "DD-r²SCAN, HISS and r²SCAN"}, "the_electron's_capture_is": {"inverted": "HSE06, DD-r²SCAN, HISS and r²SCAN"}, "the_hole's_capture_is": {"inverted": "HSE06, DD-r²SCAN, HISS and r²SCAN"}, "range_of_λ_among_the_hybrids_as_percent_of_its_mean": 25}, "atoms_in_HSE06": {"orbital_that_takes_the_carrier": "By Löwdin's projections at x = 0.5 and one k-point, which can make like atoms differ, it has 37% on C2 (mostly p) and 30% on C1 (mostly p), and 5% on the half of the atoms that is furthest from the defect.", "bonds_and_near_distances_that_change_most_Å_from_-1_to_-2": ["Si7–C2 1.837 → 1.779", "Si5–C1 1.825 → 1.783", "C2–Si6 1.826 → 1.785", "Si9–C2 1.823 → 1.782", "C1–C3 3.308 → 3.346", "C2–C1 3.307 → 3.341", "Si4–C1 1.825 → 1.794", "Si8–C1 1.819 → 1.792", "C3–N1 3.469 → 3.491"], "shortest_distances_between_a_vacancy's_neighbours_Å": ["C–C 3.31 → 3.34 (3.08 in the perfect crystal)", "C–C 3.31 → 3.35 (3.08 in the perfect crystal)", "C–C 3.35 → 3.37 (3.08 in the perfect crystal)", "C–N 3.44 → 3.44 (3.08 in the perfect crystal)", "C–N 3.47 → 3.47 (3.08 in the perfect crystal)", "C–N 3.47 → 3.49 (3.08 in the perfect crystal)"], "columns": "atom | place at x = 0, in Å from the defect's middle | move to x = 1, in Å | moments at x = 0 and 1, in μB | Bader charges likewise", "nearest_atoms": ["N1 | 0.89 0.51 -0.36 | 0.00 0.00 0.00 | 0.00 0.00 | -2.36 -2.36", "Si1 | 0.68 0.39 -2.11 | -0.01 0.00 0.00 | 0.00 0.00 | 2.93 2.93", "Si2 | 0.68 2.12 0.33 | -0.01 -0.01 0.00 | 0.00 0.00 | 2.94 2.94", "Si3 | 2.18 -0.47 0.33 | -0.01 0.00 0.01 | 0.00 0.00 | 2.94 2.94", "C1 | -0.91 -0.53 2.38 | 0.02 -0.01 0.01 | 0.35 0.04 | -2.49 -2.75", "C2 | -2.58 0.45 -0.30 | 0.01 0.00 -0.02 | 0.47 0.06 | -2.38 -2.75", "C3 | -0.90 -2.46 -0.30 | 0.00 -0.03 -0.02 | 0.47 0.54 | -2.38 -2.30", "Si4 | -0.90 1.24 2.86 | 0.00 -0.04 0.00 | 0.03 0.01 | 2.86 2.86", "Si5 | 0.62 -1.39 2.86 | -0.02 0.01 0.02 | 0.03 0.00 | 2.86 2.87", "Si6 | -2.42 2.13 0.38 | -0.01 -0.04 -0.03 | 0.04 0.01 | 2.88 2.87", "Si7 | -2.42 0.37 -2.13 | -0.02 0.01 0.03 | 0.05 0.01 | 2.86 2.86", "Si8 | -2.42 -1.40 2.87 | 0.03 0.02 -0.01 | 0.03 0.00 | 2.87 2.87", "Si9 | -3.96 -0.52 0.38 | 0.03 0.03 -0.03 | 0.04 0.01 | 2.88 2.88"]}, "curves_in_HSE06": {"columns": "x | Q in u½Å | the cell's energy in eV above its own minimum, of N_C–v_Si(-1) | of N_C–v_Si(-2). Brackets mark a point that the curve leaves out, as one charge's electrons are changing their state there or before it, and a dash one that wasn't obtained.", "points": ["-3.58 | -2.52 | 2.600 | –", "-2.62 | -1.84 | 1.402 | –", "-1.68 | -1.18 | 0.587 | –", "-0.78 | -0.55 | 0.131 | (0.503)", "0.00 | 0.00 | 0.000 | (0.234)", "0.25 | 0.18 | 0.015 | 0.140", "0.50 | 0.35 | 0.059 | 0.064", "0.75 | 0.53 | 0.134 | 0.016", "1.00 | 0.70 | 0.240 | 0.000", "1.73 | 1.22 | 0.748 | 0.150", "2.46 | 1.73 | 1.547 | 0.613", "3.18 | 2.24 | 2.652 | 1.412", "3.92 | 2.76 | 4.122 | 2.613"]}, "host_crystal": {"primitive_cell_Å": ["3.0779 0.0000 0.0000", "-1.5390 2.6655 0.0000", "0.0000 0.0000 10.0772"], "supercell_matrix": [[0, 4, 0], [2, -1, -1], [-5, -2, 0]], "nearest_image_Å": 12.3, "means_over_directions_in_r²SCAN": {"optical_permittivity": 6.64, "static_permittivity": 10.0, "mean_longitudinal_optical_phonon_meV": 121}, "masses_of_one_band_and_valley_in_HSE06": {"electron": {"density_of_states": 0.35, "harmonic_mean": 0.34}, "hole": {"density_of_states": 1.6, "harmonic_mean": 0.68}}}, "notes_on_the_results": {"notes_with_values_in_HSE06_unless_they_name_another_method": ["In HSE06 the range of the electron's barrier includes an extension from a point at which two orbitals seem to mix, which tends to be too high.", "In HSE06 the carrier changes its orbital on the defect between the minima. The curves keep to one orbital, so barriers beyond that change are less sure."]}, "run_times": ["HSE06 relaxation and search for lower electronic states in our DFT code, 3 runs (159 atoms): 28 to 37 s each on one H100.", "HSE06 in our DFT code: both charges' relaxations, the points of both curves, and the searches for lower electronic states (159 atoms): 270 s on one H100.", "HSE06 relaxation of the perfect supercell, and band edges in the primitive cell, in our DFT code (160 atoms): 14 s on one H200.", "HSE06 electron–phonon couplings with the band edges in our DFT code (159 atoms): 175 s on one H100.", "DD-r²SCAN in our DFT code: both charges' relaxations, the points of both curves, and the searches for lower electronic states (159 atoms): 319 s on one H100.", "DD-r²SCAN relaxation of the perfect supercell, and band edges in the primitive cell, in our DFT code (160 atoms): 15 s on one H200.", "HISS in our DFT code: both charges' relaxations, the points of both curves, and the searches for lower electronic states (159 atoms): 281 s on one H100.", "HISS relaxation of the perfect supercell, and band edges in the primitive cell, in our DFT code (160 atoms): 38 s on one H200.", "r²SCAN in our DFT code: both charges' relaxations, the points of both curves, and the searches for lower electronic states (159 atoms): 1,553 s on 32 vCPUs (AMD EPYC 9755).", "r²SCAN relaxation of the perfect supercell, and band edges in the primitive cell, in our DFT code (160 atoms): 17 s on 32 vCPUs (AMD EPYC)."]}